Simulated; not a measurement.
{"formula": "CsPdH", "space_group": "Cmcm", "property": "refractive index and optical absorption", "method": {"name": "r²SCAN+rVV10 by independent particles, moved to HSE06's gap, without excitons, local fields, phonons or spin–orbit coupling", "program": "dft", "known_error": "In our tests on 54 crystals with direct gaps over 1.2 eV, it missed the refractive index measured below the gap by 3% on average, while Abbe numbers were about a quarter too high, and absorption near the edge was often only half the measured."}, "notes": ["The onsets share the error of HSE06's gap. In our tests on nine compounds of Pd, Pt or Ir without moments, none an oxide, fluoride or chloride, HSE06 missed the measured gap by 0.3 eV on average, either way.", "Coordinates of k are in the reciprocal axes of the conventional cell.", "The remaining notes are on the crystal's structure and ground state.", "The gap in r²SCAN+rVV10 is typically 20 to 30% too narrow, by our tests."], "values": {"refractive_index_at_long_wavelengths": 2.28, "electronic_permittivity": 5.18, "refractive_index_at_589_nm": 2.62, "refractive_index_at_589_nm_by_polarisation": {"along a": 2.39, "along b": 2.38, "along c": 3.04}, "birefringence_at_long_wavelengths": 0.247, "birefringence_at_589_nm": 0.663, "abbe_number": null, "onset_of_direct_absorption_at_1_per_μm_eV": 2.22, "onset_above_band_gap_eV": 0.03, "onset_of_direct_absorption_at_10_per_μm_eV": 2.55, "direct_absorption_at_589_nm_per_μm": 0, "efficiency_of_an_ideal_solar_cell_0.5_μm_thick_by_direct_absorption_percent": 17.8}, "structure": {"cell": {"a": 6.077, "b": 9.229, "c": 5.451}, "sites": [["Cs", "4c", 0, 0.331, 0.25], ["Pd", "4a", 0, 0, 0], ["H", "4c", 0, 0.8838, 0.25]], "relaxed_in": "r²SCAN+rVV10", "starting_structure": "a calculated one from the Alexandria database"}, "ground_state": {"method": "r²SCAN+rVV10", "program": "dft", "energy_above_hull_meV_per_atom": 0, "magnetic_order": "none"}, "notes_on_the_results": {"notes": ["Every transition is moved up by 0.82 eV, which makes the least direct gap 2.21 eV, as in HSE06. The band gap in HSE06 is 2.19 eV, and without phonons nothing is absorbed between the two.", "The transition across r²SCAN+rVV10's least direct gap, at the zone-boundary point k = (0.5, 0.5, 0), is weak: its Kane energy 2|p|²/m is 0.45 eV, as a mean over polarisations (0.00 along a, 0.00 along b and 1.4 along c). The first transition at that point whose mean Kane energy is 1 eV or more lies 0.83 eV higher.", "Some polarisation reaches 1 per μm at 2.21 eV, and at 2.79 eV all of them do, a spread of 0.58 eV. By axis, it is first reached at 2.79 eV along a, 2.78 eV along b and 2.21 eV along c.", "Up to 9 eV, the mean ε₂, smoothed by 0.1 eV, has a peak of 6.0 at 3.8 eV.", "The mean index rises by 0.2728 from 656 to 486 nm, for an Abbe number of 6.0, which doesn't count, since the crystal absorbs at or near those wavelengths.", "Sunlight (AM1.5G) offers 10.8 mA/cm² above the band gap of 2.19 eV, of which a film 500 nm thick on a mirror, with no reflection at its front, absorbs 10.2. With only the radiative loss of a perfect absorber with that gap, a film's efficiency would be 17.8%."]}, "run_times": {"this_property": ["HSE06 single point with band energies, 2 runs (6 atoms, 90 k-points): 8 s (bands at 1 k-point) and 12 s (bands at 3 k-points) on 16 vCPUs (AMD EPYC).", "r²SCAN+rVV10 single point with independent-particle optics (6 atoms, 5×5×5 k-mesh, 67 bands, k·p interpolation between the k-points): 17 s on 4 vCPUs (AMD EPYC).", "r²SCAN+rVV10 single point with independent-particle optics (6 atoms, 5×5×5 k-mesh, 1 k-point for the optics, 20 empty bands): 7 s on 4 vCPUs (AMD EPYC).", "Together these used 6.9 vCPU-minutes."]}}